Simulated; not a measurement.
{"formula": "K2Hg(CN)4", "space_group": "Fd-3m", "property": "relaxed structure and ground state", "method": {"name": "vdW-DF3-opt2", "program": "VASP 6.6.1", "in_general": "The crystal is relaxed with density functional theory in VASP, a plane-wave PAW code, using vdW-DF3-opt2, a nonlocal van der Waals functional, with spin. DFT starts from a learned potential's guess (PET-MAD or PET-OMat) where that lies near the starting structure, and from the starting structure too where the guess goes far. A few collinear magnetic orders are tried wherever a moment survives, and the relaxation keeps the starting symmetry unless such an order lowers it. All this is at 0 K, for perfectly ordered crystals, without zero-point energy, spin–orbit coupling or a Hubbard U. VASP gives the energies, forces and stresses, and our own optimiser moves the atoms and the cell, with the stress corrected for the finite cutoff."}, "values": {"volume_Å3_per_atom": 23.5, "density_g_per_cm3": 2.46, "formation_energy_eV_per_atom": 0.024, "band_gap_eV": 5.76, "least_direct_gap_eV": 5.84, "magnetic_order": "none"}, "structure": {"origin_choice": 2, "cell": {"a": 12.741}, "sites": [["K", "16c", 0, 0, 0], ["Hg", "8b", 0.375, 0.375, 0.375], ["C", "32e", 0.276, 0.276, 0.276], ["N", "32e", 0.223, 0.223, 0.223]], "relaxed_in": "vdW-DF3-opt2", "starting_structure": "a calculated one from the Materials Project", "before_relaxation": {"space_group": "Fd-3m", "origin_choice": 2, "cell": {"a": 13.026}, "sites": [["K", "16c", 0, 0, 0], ["Hg", "8b", 0.375, 0.375, 0.375], ["C", "32e", 0.2771, 0.2771, 0.2771], ["N", "32e", 0.2251, 0.2251, 0.2251]]}}, "notes_on_the_results": {"notes": ["Relaxed K₂Hg(CN)₄: space group Fd-3m, 22 atoms in the primitive cell, 23.50 Å³ per atom, 2.46 g/cm³", "Neighbours: K has 6 N at 2.88 Å [KN₆ octahedron, angles 76 to 104°]. Hg has 4 C at 2.18 Å [HgC₄ tetrahedron]. C has 1 N at 1.17 Å and 1 Hg at 2.18 Å (N–C–Hg 180°). N has 1 C at 1.17 Å and 3 K at 2.88 Å.", "Formation energy: 0.024 eV per atom, from bcc K (space group Im-3m), bcc Hg (space group Im-3m; vdW-DF3-opt2 puts this form 17 meV per atom lower than α-Hg), graphite (space group P6_3/mmc) and N₂ molecules.", "Magnetism: no moments survive from a start with parallel spins.", "Band gap (vdW-DF3-opt2): 5.76 eV, indirect, from X to Γ. The least direct gap is 5.84 eV, at X."]}, "run_times": {"this_calculation": ["The learned potential PET-MAD, first guess at the structure, which DFT may not use (22 atoms): 12 s on 4 vCPUs (Intel Xeon).", "VASP, vdW-DF3-opt2 single point, 2 runs (22 atoms): 83 s (2×2×2 k-mesh, spin-polarised, light settings) and 1.8 min (4×4×4 k-mesh) on 32 vCPUs.", "The learned potential PET-OMat, finite-difference Hessian to precondition DFT's relaxation (22 atoms): 9 s on 4 vCPUs (Intel Xeon).", "VASP, vdW-DF3-opt2 relaxation (22 atoms, 2×2×2 k-mesh, 4 steps): 3.0 min on 32 vCPUs (AMD EPYC).", "VASP, vdW-DF3-opt2 single point with band energies (22 atoms, 16 k-points, bands at 40 k-points): 3.9 min on 32 vCPUs (AMD EPYC).", "Together these used 5.4 vCPU-hours."]}}